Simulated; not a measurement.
{"series": "A molecule breaks one of a surface atom's bonds (the proton's relay: none; the surface: β-Si₃N₄(0001) with 6.0 NH₂ and 6.0 NH per nm²; the site: 1; the bond: to *NH (a back bond); the atom's end groups: F; the atom's bonds to the solid: 3; the strain, in %: 4)", "what_changes": "the etchant", "about": "These values are gathered from the members' own records, and the series may have further members that aren't given here. A pair of members is compared in the methods that have both. The methods disagree on it if two put it in opposite orders, each by more than any stated margin, and it's otherwise too close to tell if one is within that margin. Signs are counted likewise. A percentage is null where the mean size is within the margin. Agreement between methods doesn't show that they're right.", "quantities": [{"quantity": "the barrier from the lowest earlier minimum on the surface to the saddle, in eV", "methods_and_checks": ["Plane-wave PAW DFT on slabs in VASP 6.6.1, with no zero-point terms. A learned potential proposed the structures, r²SCAN+rVV10 converged them, and any other method is a single point on those. Where 17 saddles from the same search were set against experiments, mostly for small molecules on silicon and metals, r²SCAN+rVV10's energy from the gas was off by 0.38 eV on average (70% of their mean size), and too low in 16. Against seven measured activation energies of eliminations from silanes, halodisilanes and germanes in the gas, r²SCAN+rVV10 with zero-point terms was off by 0.18 eV on average (8%), and missed our mark on the changes between like reactions (0.28 eV off, or about 100% of their mean size). On those molecules ωB97M-V (7%) and CCSD(T) (5%) met our marks. The highest step of one atom's removal didn't predict the measured activation energies of eight whole etches of Si and SiO₂, and missed our mark. Three of those, all by halogens or their atoms, had a stage for which no path to a stable product was found, and the other five were off by 0.8 eV on average (about 80%). These checks, and any counts of repeated searches, are from calculations in our DFT code, another code. The quickest 26 of 28 steps that were searched afresh in both codes had the same sort of outcome, though in one a search found only a part of the path. Their r²SCAN+rVV10 barriers and other energies differed by a mean 0.018 eV (under 2%), and by at most 0.05 eV but for two reaction energies (0.13 and 0.28 eV), whose searches probably found different products. The other 2 weren't compared. RPBE has no dispersion term, so can put a state that dispersion binds, as it does a large adsorbed molecule, far too high. The methods' agreement is therefore also counted without it. A value “on a cluster” is a hybrid's on the slab, corrected to the named method on a cluster that is cut from it, and so isn't independent of that hybrid's."], "members": [{"member": "HF", "note": "Its own record lists a doubt. The bond may stay as a dative one, so this is an addition across it.", "r²SCAN+rVV10": 1.24, "CCSD(T) on a cluster": 1.49, "HSE06-D3(BJ)": 1.37, "rev-vdW-DF2": 1.24, "RPBE": 1.52, "ωB97M-V on a cluster": 1.37}, {"member": "H₂O", "note": "Its own record lists a doubt. The bond may stay as a dative one, so this is an addition across it.", "r²SCAN+rVV10": 1.46, "CCSD(T) on a cluster": 1.7, "HSE06-D3(BJ)": 1.56, "rev-vdW-DF2": 1.43, "RPBE": 1.89, "ωB97M-V on a cluster": 1.63}], "agreement": {"margin": 0.03, "all methods but CCSD(T) on a cluster and RPBE and ωB97M-V on a cluster": {"on_each_member's_sign": {"agree": 2, "disagree": 0}, "on_each_pair's_order": {"agree": 1, "disagree": 0}}, "all methods": {"on_each_member's_sign": {"agree": 2, "disagree": 0}, "on_each_pair's_order": {"agree": 1, "disagree": 0}}, "HSE06-D3(BJ) against r²SCAN+rVV10": {"on_each_member's_sign": {"agree": 2, "disagree": 0}, "on_each_pair's_order": {"agree": 1, "disagree": 0}, "mean_difference": 0.115, "mean_absolute_difference_as_percent_of_the_mean_size": 8.5, "mean_absolute_difference_in_changes_between_members_as_percent_of_their_mean_size": 13.6}, "rev-vdW-DF2 against r²SCAN+rVV10": {"on_each_member's_sign": {"agree": 2, "disagree": 0}, "on_each_pair's_order": {"agree": 1, "disagree": 0}, "mean_difference": -0.015, "mean_absolute_difference_as_percent_of_the_mean_size": 1.1, "mean_absolute_difference_in_changes_between_members_as_percent_of_their_mean_size": 13.6}, "CCSD(T) on a cluster against r²SCAN+rVV10": {"on_each_member's_sign": {"agree": 2, "disagree": 0}, "on_each_pair's_order": {"agree": 1, "disagree": 0}, "mean_difference": 0.245, "mean_absolute_difference_as_percent_of_the_mean_size": 18.1, "mean_absolute_difference_in_changes_between_members_as_percent_of_their_mean_size": 4.5}, "RPBE against r²SCAN+rVV10": {"on_each_member's_sign": {"agree": 2, "disagree": 0}, "on_each_pair's_order": {"agree": 1, "disagree": 0}, "mean_difference": 0.355, "mean_absolute_difference_as_percent_of_the_mean_size": 26.3, "mean_absolute_difference_in_changes_between_members_as_percent_of_their_mean_size": 68.2}, "ωB97M-V on a cluster against r²SCAN+rVV10": {"on_each_member's_sign": {"agree": 2, "disagree": 0}, "on_each_pair's_order": {"agree": 1, "disagree": 0}, "mean_difference": 0.15, "mean_absolute_difference_as_percent_of_the_mean_size": 11.1, "mean_absolute_difference_in_changes_between_members_as_percent_of_their_mean_size": 18.2}}}, {"quantity": "the largest rise on the whole way from the reactants to the products, any desorption included, in eV", "methods_and_checks": ["Plane-wave PAW DFT on slabs in VASP 6.6.1, with no zero-point terms. A learned potential proposed the structures, r²SCAN+rVV10 converged them, and any other method is a single point on those. Where 17 saddles from the same search were set against experiments, mostly for small molecules on silicon and metals, r²SCAN+rVV10's energy from the gas was off by 0.38 eV on average (70% of their mean size), and too low in 16. Against seven measured activation energies of eliminations from silanes, halodisilanes and germanes in the gas, r²SCAN+rVV10 with zero-point terms was off by 0.18 eV on average (8%), and missed our mark on the changes between like reactions (0.28 eV off, or about 100% of their mean size). On those molecules ωB97M-V (7%) and CCSD(T) (5%) met our marks. The highest step of one atom's removal didn't predict the measured activation energies of eight whole etches of Si and SiO₂, and missed our mark. Three of those, all by halogens or their atoms, had a stage for which no path to a stable product was found, and the other five were off by 0.8 eV on average (about 80%). These checks, and any counts of repeated searches, are from calculations in our DFT code, another code. The quickest 26 of 28 steps that were searched afresh in both codes had the same sort of outcome, though in one a search found only a part of the path. Their r²SCAN+rVV10 barriers and other energies differed by a mean 0.018 eV (under 2%), and by at most 0.05 eV but for two reaction energies (0.13 and 0.28 eV), whose searches probably found different products. The other 2 weren't compared. RPBE has no dispersion term, so can put a state that dispersion binds, as it does a large adsorbed molecule, far too high. The methods' agreement is therefore also counted without it. A value “on a cluster” is a hybrid's on the slab, corrected to the named method on a cluster that is cut from it, and so isn't independent of that hybrid's."], "members": [{"member": "HF", "note": "Its own record lists a doubt. The bond may stay as a dative one, so this is an addition across it.", "r²SCAN+rVV10": 1.24, "CCSD(T) on a cluster": 1.49, "HSE06-D3(BJ)": 1.37, "rev-vdW-DF2": 1.24, "RPBE": 1.52, "ωB97M-V on a cluster": 1.37}, {"member": "H₂O", "note": "Its own record lists a doubt. The bond may stay as a dative one, so this is an addition across it.", "r²SCAN+rVV10": 1.46, "CCSD(T) on a cluster": 1.7, "HSE06-D3(BJ)": 1.56, "rev-vdW-DF2": 1.43, "RPBE": 1.89, "ωB97M-V on a cluster": 1.63}], "agreement": {"margin": 0.03, "all methods but CCSD(T) on a cluster and RPBE and ωB97M-V on a cluster": {"on_each_member's_sign": {"agree": 2, "disagree": 0}, "on_each_pair's_order": {"agree": 1, "disagree": 0}}, "all methods": {"on_each_member's_sign": {"agree": 2, "disagree": 0}, "on_each_pair's_order": {"agree": 1, "disagree": 0}}, "HSE06-D3(BJ) against r²SCAN+rVV10": {"on_each_member's_sign": {"agree": 2, "disagree": 0}, "on_each_pair's_order": {"agree": 1, "disagree": 0}, "mean_difference": 0.115, "mean_absolute_difference_as_percent_of_the_mean_size": 8.5, "mean_absolute_difference_in_changes_between_members_as_percent_of_their_mean_size": 13.6}, "rev-vdW-DF2 against r²SCAN+rVV10": {"on_each_member's_sign": {"agree": 2, "disagree": 0}, "on_each_pair's_order": {"agree": 1, "disagree": 0}, "mean_difference": -0.015, "mean_absolute_difference_as_percent_of_the_mean_size": 1.1, "mean_absolute_difference_in_changes_between_members_as_percent_of_their_mean_size": 13.6}, "CCSD(T) on a cluster against r²SCAN+rVV10": {"on_each_member's_sign": {"agree": 2, "disagree": 0}, "on_each_pair's_order": {"agree": 1, "disagree": 0}, "mean_difference": 0.245, "mean_absolute_difference_as_percent_of_the_mean_size": 18.1, "mean_absolute_difference_in_changes_between_members_as_percent_of_their_mean_size": 4.5}, "RPBE against r²SCAN+rVV10": {"on_each_member's_sign": {"agree": 2, "disagree": 0}, "on_each_pair's_order": {"agree": 1, "disagree": 0}, "mean_difference": 0.355, "mean_absolute_difference_as_percent_of_the_mean_size": 26.3, "mean_absolute_difference_in_changes_between_members_as_percent_of_their_mean_size": 68.2}, "ωB97M-V on a cluster against r²SCAN+rVV10": {"on_each_member's_sign": {"agree": 2, "disagree": 0}, "on_each_pair's_order": {"agree": 1, "disagree": 0}, "mean_difference": 0.15, "mean_absolute_difference_as_percent_of_the_mean_size": 11.1, "mean_absolute_difference_in_changes_between_members_as_percent_of_their_mean_size": 18.2}}}, {"quantity": "the saddle's energy from the gas, in eV", "methods_and_checks": ["Plane-wave PAW DFT on slabs in VASP 6.6.1, with no zero-point terms. A learned potential proposed the structures, r²SCAN+rVV10 converged them, and any other method is a single point on those. Where 17 saddles from the same search were set against experiments, mostly for small molecules on silicon and metals, r²SCAN+rVV10's energy from the gas was off by 0.38 eV on average (70% of their mean size), and too low in 16. Against seven measured activation energies of eliminations from silanes, halodisilanes and germanes in the gas, r²SCAN+rVV10 with zero-point terms was off by 0.18 eV on average (8%), and missed our mark on the changes between like reactions (0.28 eV off, or about 100% of their mean size). On those molecules ωB97M-V (7%) and CCSD(T) (5%) met our marks. The highest step of one atom's removal didn't predict the measured activation energies of eight whole etches of Si and SiO₂, and missed our mark. Three of those, all by halogens or their atoms, had a stage for which no path to a stable product was found, and the other five were off by 0.8 eV on average (about 80%). These checks, and any counts of repeated searches, are from calculations in our DFT code, another code. The quickest 26 of 28 steps that were searched afresh in both codes had the same sort of outcome, though in one a search found only a part of the path. Their r²SCAN+rVV10 barriers and other energies differed by a mean 0.018 eV (under 2%), and by at most 0.05 eV but for two reaction energies (0.13 and 0.28 eV), whose searches probably found different products. The other 2 weren't compared. RPBE has no dispersion term, so can put a state that dispersion binds, as it does a large adsorbed molecule, far too high. The methods' agreement is therefore also counted without it. A value “on a cluster” is a hybrid's on the slab, corrected to the named method on a cluster that is cut from it, and so isn't independent of that hybrid's."], "members": [{"member": "HF", "note": "Its own record lists a doubt. The bond may stay as a dative one, so this is an addition across it.", "r²SCAN+rVV10": 0.42, "CCSD(T) on a cluster": 0.73, "HSE06-D3(BJ)": 0.61, "rev-vdW-DF2": 0.46, "RPBE": 1.01, "ωB97M-V on a cluster": 0.59}, {"member": "H₂O", "note": "Its own record lists a doubt. The bond may stay as a dative one, so this is an addition across it.", "r²SCAN+rVV10": 1.02, "CCSD(T) on a cluster": 1.31, "HSE06-D3(BJ)": 1.15, "rev-vdW-DF2": 1.02, "RPBE": 1.74, "ωB97M-V on a cluster": 1.22}], "agreement": {"margin": 0.03, "all methods but CCSD(T) on a cluster and RPBE and ωB97M-V on a cluster": {"on_each_member's_sign": {"agree": 2, "disagree": 0}, "on_each_pair's_order": {"agree": 1, "disagree": 0}}, "all methods": {"on_each_member's_sign": {"agree": 2, "disagree": 0}, "on_each_pair's_order": {"agree": 1, "disagree": 0}}, "HSE06-D3(BJ) against r²SCAN+rVV10": {"on_each_member's_sign": {"agree": 2, "disagree": 0}, "on_each_pair's_order": {"agree": 1, "disagree": 0}, "mean_difference": 0.16, "mean_absolute_difference_as_percent_of_the_mean_size": 22.2, "mean_absolute_difference_in_changes_between_members_as_percent_of_their_mean_size": 10.0}, "rev-vdW-DF2 against r²SCAN+rVV10": {"on_each_member's_sign": {"agree": 2, "disagree": 0}, "on_each_pair's_order": {"agree": 1, "disagree": 0}, "mean_difference": 0.02, "mean_absolute_difference_as_percent_of_the_mean_size": 2.8, "mean_absolute_difference_in_changes_between_members_as_percent_of_their_mean_size": 6.7}, "CCSD(T) on a cluster against r²SCAN+rVV10": {"on_each_member's_sign": {"agree": 2, "disagree": 0}, "on_each_pair's_order": {"agree": 1, "disagree": 0}, "mean_difference": 0.3, "mean_absolute_difference_as_percent_of_the_mean_size": 41.7, "mean_absolute_difference_in_changes_between_members_as_percent_of_their_mean_size": 3.3}, "RPBE against r²SCAN+rVV10": {"on_each_member's_sign": {"agree": 2, "disagree": 0}, "on_each_pair's_order": {"agree": 1, "disagree": 0}, "mean_difference": 0.655, "mean_absolute_difference_as_percent_of_the_mean_size": 91.0, "mean_absolute_difference_in_changes_between_members_as_percent_of_their_mean_size": 21.7}, "ωB97M-V on a cluster against r²SCAN+rVV10": {"on_each_member's_sign": {"agree": 2, "disagree": 0}, "on_each_pair's_order": {"agree": 1, "disagree": 0}, "mean_difference": 0.185, "mean_absolute_difference_as_percent_of_the_mean_size": 25.7, "mean_absolute_difference_in_changes_between_members_as_percent_of_their_mean_size": 5.0}}}, {"quantity": "the adsorption energy, in eV", "methods_and_checks": ["Plane-wave PAW DFT on slabs in VASP 6.6.1, with no zero-point terms. A learned potential proposed the structures, r²SCAN+rVV10 converged them, and any other method is a single point on those. Where 17 saddles from the same search were set against experiments, mostly for small molecules on silicon and metals, r²SCAN+rVV10's energy from the gas was off by 0.38 eV on average (70% of their mean size), and too low in 16. Against seven measured activation energies of eliminations from silanes, halodisilanes and germanes in the gas, r²SCAN+rVV10 with zero-point terms was off by 0.18 eV on average (8%), and missed our mark on the changes between like reactions (0.28 eV off, or about 100% of their mean size). On those molecules ωB97M-V (7%) and CCSD(T) (5%) met our marks. The highest step of one atom's removal didn't predict the measured activation energies of eight whole etches of Si and SiO₂, and missed our mark. Three of those, all by halogens or their atoms, had a stage for which no path to a stable product was found, and the other five were off by 0.8 eV on average (about 80%). These checks, and any counts of repeated searches, are from calculations in our DFT code, another code. The quickest 26 of 28 steps that were searched afresh in both codes had the same sort of outcome, though in one a search found only a part of the path. Their r²SCAN+rVV10 barriers and other energies differed by a mean 0.018 eV (under 2%), and by at most 0.05 eV but for two reaction energies (0.13 and 0.28 eV), whose searches probably found different products. The other 2 weren't compared. RPBE has no dispersion term, so can put a state that dispersion binds, as it does a large adsorbed molecule, far too high. The methods' agreement is therefore also counted without it. A value “on a cluster” is a hybrid's on the slab, corrected to the named method on a cluster that is cut from it, and so isn't independent of that hybrid's."], "members": [{"member": "HF", "note": "Its own record lists a doubt. The bond may stay as a dative one, so this is an addition across it.", "r²SCAN+rVV10": -0.82, "CCSD(T) on a cluster": -0.76, "HSE06-D3(BJ)": -0.76, "rev-vdW-DF2": -0.78, "RPBE": -0.51, "ωB97M-V on a cluster": -0.78}, {"member": "H₂O", "note": "Its own record lists a doubt. The bond may stay as a dative one, so this is an addition across it.", "r²SCAN+rVV10": -0.44, "CCSD(T) on a cluster": -0.39, "HSE06-D3(BJ)": -0.4, "rev-vdW-DF2": -0.4, "RPBE": -0.15, "ωB97M-V on a cluster": -0.4}], "agreement": {"margin": 0.03, "all methods but CCSD(T) on a cluster and RPBE and ωB97M-V on a cluster": {"on_each_member's_sign": {"agree": 2, "disagree": 0}, "on_each_pair's_order": {"agree": 1, "disagree": 0}}, "all methods": {"on_each_member's_sign": {"agree": 2, "disagree": 0}, "on_each_pair's_order": {"agree": 1, "disagree": 0}}, "HSE06-D3(BJ) against r²SCAN+rVV10": {"on_each_member's_sign": {"agree": 2, "disagree": 0}, "on_each_pair's_order": {"agree": 1, "disagree": 0}, "mean_difference": 0.05, "mean_absolute_difference_as_percent_of_the_mean_size": 7.9, "mean_absolute_difference_in_changes_between_members_as_percent_of_their_mean_size": 5.3}, "rev-vdW-DF2 against r²SCAN+rVV10": {"on_each_member's_sign": {"agree": 2, "disagree": 0}, "on_each_pair's_order": {"agree": 1, "disagree": 0}, "mean_difference": 0.04, "mean_absolute_difference_as_percent_of_the_mean_size": 6.3, "mean_absolute_difference_in_changes_between_members_as_percent_of_their_mean_size": 0.0}, "CCSD(T) on a cluster against r²SCAN+rVV10": {"on_each_member's_sign": {"agree": 2, "disagree": 0}, "on_each_pair's_order": {"agree": 1, "disagree": 0}, "mean_difference": 0.055, "mean_absolute_difference_as_percent_of_the_mean_size": 8.7, "mean_absolute_difference_in_changes_between_members_as_percent_of_their_mean_size": 2.6}, "RPBE against r²SCAN+rVV10": {"on_each_member's_sign": {"agree": 2, "disagree": 0}, "on_each_pair's_order": {"agree": 1, "disagree": 0}, "mean_difference": 0.3, "mean_absolute_difference_as_percent_of_the_mean_size": 47.6, "mean_absolute_difference_in_changes_between_members_as_percent_of_their_mean_size": 5.3}, "ωB97M-V on a cluster against r²SCAN+rVV10": {"on_each_member's_sign": {"agree": 2, "disagree": 0}, "on_each_pair's_order": {"agree": 1, "disagree": 0}, "mean_difference": 0.04, "mean_absolute_difference_as_percent_of_the_mean_size": 6.3, "mean_absolute_difference_in_changes_between_members_as_percent_of_their_mean_size": 0.0}}}, {"quantity": "the reaction energy, in eV", "methods_and_checks": ["Plane-wave PAW DFT on slabs in VASP 6.6.1, with no zero-point terms. A learned potential proposed the structures, r²SCAN+rVV10 converged them, and any other method is a single point on those. Where 17 saddles from the same search were set against experiments, mostly for small molecules on silicon and metals, r²SCAN+rVV10's energy from the gas was off by 0.38 eV on average (70% of their mean size), and too low in 16. Against seven measured activation energies of eliminations from silanes, halodisilanes and germanes in the gas, r²SCAN+rVV10 with zero-point terms was off by 0.18 eV on average (8%), and missed our mark on the changes between like reactions (0.28 eV off, or about 100% of their mean size). On those molecules ωB97M-V (7%) and CCSD(T) (5%) met our marks. The highest step of one atom's removal didn't predict the measured activation energies of eight whole etches of Si and SiO₂, and missed our mark. Three of those, all by halogens or their atoms, had a stage for which no path to a stable product was found, and the other five were off by 0.8 eV on average (about 80%). These checks, and any counts of repeated searches, are from calculations in our DFT code, another code. The quickest 26 of 28 steps that were searched afresh in both codes had the same sort of outcome, though in one a search found only a part of the path. Their r²SCAN+rVV10 barriers and other energies differed by a mean 0.018 eV (under 2%), and by at most 0.05 eV but for two reaction energies (0.13 and 0.28 eV), whose searches probably found different products. The other 2 weren't compared. RPBE has no dispersion term, so can put a state that dispersion binds, as it does a large adsorbed molecule, far too high. The methods' agreement is therefore also counted without it. A value “on a cluster” is a hybrid's on the slab, corrected to the named method on a cluster that is cut from it, and so isn't independent of that hybrid's."], "members": [{"member": "HF", "note": "Its own record lists a doubt. The bond may stay as a dative one, so this is an addition across it. It's to the lowest product found. The path's own is +0.02 eV in r²SCAN+rVV10.", "r²SCAN+rVV10": -0.09, "HSE06-D3(BJ)": 0.07, "rev-vdW-DF2": 0.01, "RPBE": 0.47}, {"member": "H₂O", "note": "Its own record lists a doubt. The bond may stay as a dative one, so this is an addition across it.", "r²SCAN+rVV10": 0.41, "CCSD(T) on a cluster": 0.58, "HSE06-D3(BJ)": 0.54, "rev-vdW-DF2": 0.47, "RPBE": 1.08, "ωB97M-V on a cluster": 0.52}], "agreement": {"margin": 0.03, "all methods but RPBE and CCSD(T) on a cluster and ωB97M-V on a cluster": {"on_each_member's_sign": {"agree": 1, "disagree": 1}, "on_each_pair's_order": {"agree": 1, "disagree": 0}}, "all methods": {"on_each_member's_sign": {"agree": 1, "disagree": 1}, "on_each_pair's_order": {"agree": 1, "disagree": 0}}, "HSE06-D3(BJ) against r²SCAN+rVV10": {"on_each_member's_sign": {"agree": 1, "disagree": 1}, "on_each_pair's_order": {"agree": 1, "disagree": 0}, "mean_difference": 0.145, "mean_absolute_difference_as_percent_of_the_mean_size": 58.0, "mean_absolute_difference_in_changes_between_members_as_percent_of_their_mean_size": 6.0}, "rev-vdW-DF2 against r²SCAN+rVV10": {"on_each_member's_sign": {"agree": 1, "disagree": 0, "too_close_to_tell": 1}, "on_each_pair's_order": {"agree": 1, "disagree": 0}, "mean_difference": 0.08, "mean_absolute_difference_as_percent_of_the_mean_size": 32.0, "mean_absolute_difference_in_changes_between_members_as_percent_of_their_mean_size": 8.0}, "RPBE against r²SCAN+rVV10": {"on_each_member's_sign": {"agree": 1, "disagree": 1}, "on_each_pair's_order": {"agree": 1, "disagree": 0}, "mean_difference": 0.615, "mean_absolute_difference_as_percent_of_the_mean_size": 246.0, "mean_absolute_difference_in_changes_between_members_as_percent_of_their_mean_size": 22.0}}}]}